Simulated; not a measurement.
{"material": "amorphous Al₀.₉B₀.₁O₁.₂₉N₀.₁₄ on GaN", "family": "amorphous insulators on GaN and silicon carbide", "design": {"channel": "GaN", "host": "Al", "guest": "B", "share": 0.1, "nitrogen": 0.1}, "what": "band alignment of amorphous Al₀.₉B₀.₁O₁.₂₉N₀.₁₄ on GaN(0001)", "method": "The line-up is the mean of 10 stacks in r²SCAN, and the insulator's edges are the median of 6 vibrating cells in dielectric-dependent PBE0. All were quenched with the learned potential PET-MAD. The channel's edges are HSE06's, with spin–orbit coupling. The code is our DFT code, but for the channel's lattice and spin–orbit shift and the permittivity, which are VASP's. The interfaces are abrupt, with no interlayer. A stack has a gap if r²SCAN gives it over 0.3 eV at its one k-point. The others are averaged in, and the barriers are unsound if they are the majority. The optical permittivity is from r²SCAN in VASP.", "check_against_measurements": {"summary": "Barriers for holes were compared with 18 photoemission values from three groups, mostly of simple oxides on GaN. A change of insulator within one group's values was 0.63 eV off, against 1.03 eV for predicting no change, but among the metal oxides alone it was hardly better than predicting no change. Barriers for electrons failed the same check (1.6 eV off, no better than no change), and oxynitrides, the interface's own dipole and the other properties are unchecked.", "properties": {"barrier for holes": {"bar": "missed, with an error in a change of 0.63 eV, where 0.5 was allowed and predicting no change gives 1.03", "least_change_taken_as_resolved": "0.65 eV"}}, "failed": {"barrier for electrons": "an error in a change of 1.63 eV, against a bar of 0.50 and 1.60 for predicting no change"}}, "known_limit": "Against 12 measured cases on GaN and SiC, ten of this method's conduction edges were within about 0.8 eV, as often high as low. MgO's was about 3 eV too low, and that of an oxide of Al and Ti 1.5 eV too high. So a change in the barrier for electrons between insulators was no better than predicting none.", "caveats": ["By our own rule, a cell is partly crystallised if its cations' strongest Bragg peak is over half a perfect crystal's. Glassy ones have 0.15 to 0.4 of it, and some lie between.", "The hybrid's gaps of these glasses can miss those of real films by about 2 eV either way. Silica's is 9.9 eV against a measured 8.9 (Afanas'ev and Stesmans, 2000), and MgO's barriers on GaN are 2.3 eV for holes and 0.1 for electrons, against a measured 1.2 and 2.8 (Supardan and colleagues, 2019)."], "against_photoemission": "This very pair wasn't compared. In the check's Al₂O₃ on GaN, the insulator's conduction edge over the channel's valence edge is 0.13 eV above the median of 3 series of measurements (whose values span 0.8 eV), and the barrier for holes is within 0.1 eV of the median of 2 series of measurements (whose values span 0.8 eV). Nitrogen moves the valence edge, and this design may miss by another amount.", "percent_of_stacks_with_a_gap": 90.0, "channel_gap_ev": 3.154, "values": {"electron_barrier_ev": 2.697, "hole_barrier_ev": 0.908, "insulator_gap_ev": 6.759}, "standard_errors_of_sampling": {"electron_barrier_ev": 0.135, "hole_barrier_ev": 0.143, "insulator_gap_ev": 0.09}, "partly_crystallised_but_counted_with_the_rest": {"stacks": "0 of 10", "cells_of_the_glass": "0 of 6"}, "definitions": "The barrier for holes is the channel's valence edge less the insulator's, and that for electrons is the insulator's conduction edge less the channel's. By our own rule, the glass's valence edge passes over one filled level for every 20 anions, which in oxides usually puts it 0.2 to 0.7 eV under the highest, and with nitrogen can put it further. Its conduction edge passes over up to as many empty levels that are spread over fewer than ten atoms.", "run_times": ["r²SCAN and HSE06 on the channel's crystal in our DFT code (4 atoms): 11 s on 16 vCPUs (Intel Xeon).", "melt, quench and vibrations of the glass with PET-MAD, 6 runs (124 atoms): 2,719 to 2,850 s each on 4 vCPUs (AMD EPYC).", "r²SCAN relaxation of the glass in our DFT code, 6 runs (124 atoms): 124 to 385 s each on 16 vCPUs (AMD EPYC, Intel Xeon).", "levels of the glass in our DFT code, once with HSE06 and twice with dielectric-dependent PBE0, 6 runs (124 atoms): 213 to 291 s each on 16 vCPUs (Intel Xeon).", "melt and quench of the insulator on the channel with PET-MAD, 10 runs (310 atoms): 1,317 to 3,810 s each on 16 vCPUs (AMD EPYC, Intel Xeon).", "r²SCAN relaxation of the stack in our DFT code, 10 runs (400 atoms): 269 to 1,374 s each on 16 vCPUs (AMD EPYC, Intel Xeon)."]}